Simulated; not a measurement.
{"formula": "Ga2S3", "space_group": "I4_1md", "property": "Seebeck coefficient against doping and temperature", "of": {"carriers": "electrons"}, "method": {"name": "Boltzmann equation at a constant relaxation time, on r²SCAN's bands with spin–orbit coupling and without rVV10", "program": "The DFT code and BoltzTraP2 26.3.1", "known_error": "In our only tests with gaps over 1 eV in r²SCAN, on three oxides and TiCoSb, whose gaps reach 2.2 eV, it fell short of all 14 measured coefficients, typically by a third."}, "notes": ["BoltzTraP2 interpolated the bands from 150 k-points that symmetry leaves distinct, and misses further points near the edges by about 1 meV.", "Each mass is that of one parabolic band with as many electrons and the same conductivity or Seebeck coefficient.", "The values without an axis are for grains of all orientations side by side.", "While one sign of carrier conducts, the coefficient depends on how the relaxation time changes with energy, and not on its length. The second set of values has scattering in proportion to the density of states, which in doped crystals missed measurements by more, nearly always falling short, and sometimes had the wrong sign.", "The highest power factor is sought among the dopings of 10¹⁷ to 10²¹ per cm³ that give the coefficient the carriers' own sign, and leave the Fermi level within 0.5 eV of the gap.", "Doping only moves the Fermi level in the static crystal's bands, which is crude at 10²¹ per cm³. Phonon drag and polarons are left out, and whether the crystal can be so doped or so heated isn't calculated.", "The remaining notes are on the crystal's structure and ground state.", "The gap in r²SCAN+rVV10 is typically 20 to 30% too narrow, by our tests."], "caution": "The crystal's structure or ground state is in some doubt; see the notes after the results.", "structure": {"cell": {"a": 6.737, "c": 10.522}, "sites": [["Ga", "8b", 0, 0.2333, 0], ["S", "4a", 0, 0, 0.6258], ["S", "8b", 0, 0.2493, 0.2165]], "relaxed_in": "r²SCAN+rVV10", "starting_structure": "a calculated one from the Alexandria database"}, "values": {"net_doping_per_cm3": [1e+18, 1e+19, 1e+20, 1e+21], "seebeck_coefficient_microvolt_per_K": {"300 K": [-546, -350, -166, -51], "600 K": [-642, -445, -252, -97], "900 K": [-699, -501, -306, -131]}, "seebeck_coefficient_with_scattering_by_density_of_states_microvolt_per_K": {"300 K": [-489, -294, -119, 0], "600 K": [-578, -381, -189, -32], "900 K": [-632, -434, -238, -67]}, "seebeck_coefficient_by_axis_microvolt_per_K": {"a": {"300 K": [-548, -351, -168, -53], "600 K": [-645, -448, -255, -102], "900 K": [-704, -506, -311, -137]}, "c": {"300 K": [-544, -347, -163, -47], "600 K": [-635, -438, -245, -84], "900 K": [-687, -489, -293, -114]}}, "conductivity_over_relaxation_time_1e18_per_ohm_m_s": {"300 K": [0.052, 0.51, 5.0, 38], "600 K": [0.045, 0.45, 4.4, 34], "900 K": [0.038, 0.38, 3.7, 30]}, "conductivity_over_relaxation_time_by_axis_1e18_per_ohm_m_s": {"a": {"300 K": [0.053, 0.53, 5.2, 41], "600 K": [0.047, 0.47, 4.6, 37], "900 K": [0.041, 0.41, 4.0, 33]}, "c": {"300 K": [0.048, 0.47, 4.5, 33], "600 K": [0.04, 0.4, 3.9, 28], "900 K": [0.032, 0.32, 3.1, 24]}}, "fermi_level_above_the_conduction_band_bottom_eV": {"300 K": [-0.1, -0.04, 0.04, 0.2], "600 K": [-0.26, -0.14, -0.01, 0.18], "900 K": [-0.44, -0.27, -0.08, 0.15]}, "conductivity_mass_in_electron_masses": {"300 K": [0.55, 0.55, 0.57, 0.74], "600 K": [0.63, 0.63, 0.64, 0.82], "900 K": [0.74, 0.74, 0.76, 0.93]}, "seebeck_mass_in_electron_masses": {"300 K": [1.5, 1.5, 1.5, 1.7], "600 K": [1.6, 1.6, 1.6, 1.7], "900 K": [1.6, 1.6, 1.7, 1.7]}, "highest_power_factor_over_relaxation_time_1e10_W_per_m_K2_s": {"300 K": 14, "600 K": 36, "900 K": 54}, "doping_at_that_power_factor_per_cm3": {"300 K": 2e+20, "600 K": 4e+20, "900 K": 6e+20}, "seebeck_coefficient_at_that_power_factor_microvolt_per_K": {"300 K": -138, "600 K": -145, "900 K": -165}, "gap_of_these_bands_eV": 3.13}, "ground_state": {"method": "r²SCAN+rVV10", "program": "dft", "energy_above_hull_meV_per_atom": 31, "magnetic_order": "none"}, "notes_on_the_results": {"notes": ["The bands have a gap of 3.13 eV, against a gap of 3.15 eV without spin–orbit coupling.", "Within 0.3 eV of their bottom, the conduction bands have minima at Γ (one valley), at the zone-boundary point k = (0.5, 0, 0.5) (4 valleys) and at Γ (one valley, shared by 2 bands, 0.21 eV higher). Here k is in the reciprocal axes of the conventional cell. Valleys with a barrier of under 15 meV between them count as one.", "The remaining notes are on the crystal's structure and ground state.", "The crystal lies 31 meV per atom above another structure of this formula, a measured one (COD 8101056) in space group Cc."]}, "run_times": {"this_property": ["r²SCAN single point, 2 runs (10 atoms): 9 s (75 k-points) and 12 s (200 k-points) on 4 vCPUs (AMD EPYC).", "r²SCAN single point with band energies, 2 runs (10 atoms, 75 k-points): 9 s (bands at 8 k-points) and 15 s (bands at 34 k-points) on 4 vCPUs (AMD EPYC).", "r²SCAN+SOC single point with band energies, 3 runs (10 atoms, 75 k-points): from 14 s (bands at 27 k-points) to 27 s (bands at 91 k-points) on 16 vCPUs (AMD EPYC), summing to 61 s.", "BoltzTraP2, band interpolation and Boltzmann transport (10 atoms, 20 bands, 150 irreducible k-points): 7 s on 4 vCPUs (Intel Xeon).", "BoltzTraP2, band interpolation and search for valleys (10 atoms, 20 bands, 150 irreducible k-points): 3 s on 4 vCPUs (Intel Xeon).", "Together these used 20 vCPU-minutes."]}}